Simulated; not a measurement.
{"formula": "Y4RhTe2Se", "space_group": "P2/m", "property": "optical response and colour of a metal", "method": {"name": "r²SCAN+rVV10", "program": "dft", "known_error": "In our tests on 21 metals, its reflectance near 633 nm missed the measured one by 4 percentage points in the median, but by 19 to 28 in copper, TiN and AuAl₂, and in an earlier test by 38 in VN."}, "notes": ["The spectrum is that of independent particles, without local fields or spin–orbit coupling. The free electrons' damping isn't calculated, but taken as 0.1 eV. The transitions between bands are smeared by 0.1 eV, and their lifetimes, which would smooth peaks and dips, are left out.", "A reflectance is a flat surface's at normal incidence, and the colour is that of its mirror reflection in daylight. They and ε are means over polarisations. The film is free-standing and has that mean ε, and the sunlight is AM1.5G. The sphere is far smaller than the wavelength, and a value for a range is a mean over photon energy. The dip is the lowest clear local minimum from 390 to 750 nm, and its place is only rough.", "The lowest plasmon is taken as the first energy at which ε₁ rises through zero with an ε₂ under 2, or under 5 if that zero is sharp. The strongest peak of energy loss can lie far higher. Over 8 eV ε₁ often grazes zero, so the plasmon can be many eV wide, and another zero could have counted. Its energy hasn't been tested against measurement."], "structure": {"cell": {"a": 7.35, "b": 4.118, "c": 7.436, "beta": 108.86}, "sites": [["Y", "2m", 0.2473, 0, 0.7798], ["Y", "2n", 0.2186, 0.5, 0.207], ["Rh", "1a", 0, 0, 0], ["Te", "1f", 0, 0.5, 0.5], ["Te", "1g", 0.5, 0, 0.5], ["Se", "1e", 0.5, 0.5, 0]], "relaxed_in": "r²SCAN+rVV10", "starting_structure": "a calculated one from the Alexandria database"}, "values": {"unscreened_plasma_energy_of_free_electrons_eV": 2.74, "least_unscreened_plasma_energy_over_polarisations_eV": 2.44, "polarisation_of_plasmon_and_onset": "in the direction in which the crystal conducts best", "lowest_plasmon_eV": 15.11, "interband_onset_eV": null, "reflectance_percent": {"450 nm": 35, "550 nm": 34, "633 nm": 28, "650 nm": 26}, "permittivity_at_633_nm": {"ε1": 8.9, "ε2": 4.5}, "dip_in_reflectance": {"wavelength_nm": 710, "reflectance_percent": 23}, "interband_ε2": {"0.5 eV": 37, "0.75 eV": 23, "1 eV": 9.1, "1.25 eV": 4.5, "1.5 eV": 3.6, "2 eV": 5.0, "3 eV": 9.1, "5 eV": 11}, "colour_CIELAB": {"L*": 64, "a*": -3, "b*": -3, "C*": 4}, "sunlight_absorbed_by_an_opaque_piece_percent": 61, "daylight_through_a_10_nm_film_percent": 46, "width_of_hyperbolic_range_eV": 0.0, "absorption_of_a_small_sphere_in_water_um2_per_um3": {"400 to 700 nm": 12, "700 to 1350 nm": 13}, "mean_interband_ε2_from_800_to_2500_nm": 14}, "ground_state": {"method": "r²SCAN+rVV10", "program": "dft", "energy_above_hull_meV_per_atom": 36, "magnetic_order": "none"}, "notes_on_the_results": {"notes": ["The free electrons' plasma energy is 2.74 eV (2.9 along b, 2.9 at 43° from c and 2.4 at 24° from a). The plasmon is given for light polarised in the direction in which the crystal conducts best. That polarisation's ε₁ first rises through zero at 1.51 eV, but with an ε₂ of 5.5 that is too damped to count as a plasmon. The lowest zero that is sharp, or has little loss, is the plasmon at 15.11 eV.", "Up to 8 eV, the mean ε₂ of the transitions between bands has local peaks of 9.7 at 2.8 eV and 12 at 4.6 eV. For light polarised in the direction in which the crystal conducts best, the ε₂ of the transitions between bands is already over 1 at 0.3 eV, the lowest energy that is looked at, so no onset is given. A clear window, in which it stays under 1 just above the plasmon, is looked for only where the plasmon lies under 5 eV.", "At 633 nm, depending on the polarisation, the reflectance runs from 24 to 33%, a contrast of 9 points.", "Between 0.5 and 5 eV, a small sphere of it in water absorbs with its most prominent peak at 1.24 eV, where its cross-section for each volume is 21 μm² per μm³ and ε is −3.2 + 3.5i for the polarisation that absorbs most. By 5 eV that cross-section has risen further, to 41. The sphere's plasmon needs ε₁ near −3.5 and a small ε₂.", "From 4.98 eV to 5.40 eV, ε₁ is negative for one polarisation and positive for another, and that is the widest of several such stretches. But to count as hyperbolic it has to be larger in size than ε₂ in both, and no such range is 0.05 eV wide. Within that stretch it comes nearest at 5.15 eV, where ε is −1.4 + 10i at 20° from c and 1.5 + 11i along b."]}, "run_times": {"this_property": ["r²SCAN+rVV10 single point with independent-particle optics (8 atoms, 294 k-points, 147-point k-mesh for the optics, 140 bands, k·p interpolation between the k-points): 39 s on 16 vCPUs (AMD EPYC)."]}}